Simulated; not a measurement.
{"property": "core-level binding energies and their shifts (XPS)", "surface": "bare Co(0001)", "species": "SiH3Cl (chlorosilane), after a reaction on the surface. It is split into ClH2Si (bonded to the surface's Co) and H (bonded to the surface's Co). Within the adsorbate 1 Si–H bond opened.", "structure_from": "r²SCAN+rVV10 in our DFT code relaxed it, after a search with a learned potential. That search was for the whole adsorbate and met this product on the way, so other products may lie lower, and the barrier to it wasn't calculated. In that functional it lies at -2.38 eV from the clean slab and the free adsorbate.", "series": ["Core levels of the products of the adsorption of the chlorosilanes on bare Co(0001), changing the number of Cl", "Core levels of the products of the adsorption of SiH3Cl on the close-packed faces of bare metals, changing the metal", "Core levels of the products of the adsorption of SiH3Cl on the metals, nitrides and oxides that meet in selective deposition, changing the surface"], "slab": "The slab was cut from the bulk crystal, with 4 atomic layers. The lowest 2 are held at the bulk's places. Here its cell has 64 Co, Si, 3 H and Cl in all, on 0.84 nm², which makes 1.19 of the added species per nm².", "definition": "A binding energy is the energy that takes one electron out of that atom's core shell, with the other electrons relaxed and the nuclei held, as in the main line of an X-ray photoelectron spectrum (XPS). It counts from the Fermi level. For a shift from a gas, the clean face's work function is added. A shift is this line less the other, so that a positive one is a higher binding energy. Its initial-state part is the change in the depth of the shell's Kohn–Sham level without a hole, and its final-state part is the rest, which is negative where the hole is better screened. Satellites, multiplets and vibrations are left out.", "method": "Plane-wave PAW DFT in VASP 6.6.1, in r²SCAN, RPBE and PBEsol, all on that one structure, with a cutoff of 450 eV, real-space projectors, Gaussian smearing of 0.15 eV, a shifted 3×3 mesh, and the Coulomb kernel cut off across the vacuum. The PAW files are Co, Si_GW, H and Cl_GW. Each energy is the difference of two self-consistent total energies, with and without the hole (ΔSCF). The hole is spherical and has no spin, and the rest of the core is frozen. The runs are spin-polarised, with a free moment. The electron goes to the Fermi level. Our own classical correction, for a charge and its mirror image with the calculated dipole, takes out the repulsion of the hole's periodic images. Charges are Bader's, from critic2, and count the hole's own. They're only a rough guide to a shift, since a hole makes its atom's basin swell, and the border between two atoms of one element moves easily. So a species' gain of Bader electrons overstates what the hole draws from the slab, most of all where its atom is bonded to the surface. A bond here is a distance within about 0.4 Å of the sum of two covalent radii. For H that is 0.3 Å, but one of the species' that bridges to the surface stays bonded until it's about a fifth further off than in the free molecule.", "scale": "The calculation gives only differences, so each functional is made to match one measured line of each element, which no shift depends on: Si 2p3/2 at 107.1 eV in SiH4 gas (our estimate from the 107.3 eV that Ozaki et al., 2016 give for Si 2p, which we take for the doublet's centre); Cl 2p3/2 at 207.39 eV in HCl gas (as given by Beach, 1985); Co 2p3/2 at 778.06 eV from the Fermi level in CoTe₂ (as given by Shelke et al., 2025).", "known_errors": "Our lab check was on faces of metals, clean and with atoms or small molecules. r²SCAN missed 19 measured shifts of the substrate's own top atoms by 0.07 eV on average, or 20% of their mean size (RPBE by 0.06 eV and PBEsol by 0.06 eV), and by 0.1 at most, and had the right sign in 15 of the 15 of 0.2 eV or more. It missed 34 binding energies by 0.20 eV on average, or 0.05% (RPBE by 0.26 eV and PBEsol by 0.27 eV), and by 0.7 at most. In a change of those from one species or surface to another it missed by 0.29 eV, or 23% of the changes' mean size. That met our own marks. It had no case like this one, with such a species on this sort of substrate, so these values' errors may be larger. The scale of Co is set in a metallic crystal, and carries over to other materials less well. On such scales r²SCAN's binding energies of gases were off from measurements by -0.1 to +0.1 eV for Sn, -1.2 to -0.3 eV for Ti, -1.1 to -0.3 eV for Cr, +0.3 to +0.4 eV for Fe and +0.2 to +0.9 eV for Co (at most 0.3%), and no other element was tested. A distance between such a line and another element's has that error too, and shifts between like compounds should be surer. On the molecules by which we chose the PAW files, r²SCAN's shifts differed on average from those of all-electron PySCF, whose whole core relaxes, by 0.18 eV for Si (7%; 6 molecules; 0.11 eV in the final-state part alone), 0.09 eV for Cl (3%; 7 molecules; 0.03 eV in the final-state part alone) and 0.04 eV for Co (5%; 2 molecules; 0.17 eV in the final-state part alone). In tests on Al, Cu or Ru, a line moved by 0.02 eV on average and 0.07 at most with the holes twice as far apart, at the same coverage (6 holes, in PBEsol); by 0.01 eV on average and 0.02 at most with a finer k-mesh (6 holes, in PBEsol); by 0.04 eV on average and 0.14 at most with a cutoff of 600 eV and exact projectors (6 holes, in r²SCAN). At the top of a tall species the holes' distance moved one by 0.11 eV. No thicker slab of a metal was tested. No shift of a surface species from a free molecule was checked against measurements, and such a one also has the error of the face's vacuum level. The lines are for this coverage, and include the field of the species in the other cells. In three PBEsol tests outside metals, a quarter of the coverage moved a line by 0.14 to 0.37 eV, or 14 to 27% of the species' change to the vacuum level. A line also depends on its structure: bonds 0.02 Å shorter moved one molecule's Hf 4f by 0.22 eV.", "substrate": {"about": "Its own lines are of a hole in a supercell of 36 atoms of the bulk crystal, at the slab's calculated lattice. The scales' crystals have lattices of their own, so even a pure metal's line can differ a little from the one that sets its scale.", "binding_energy_eV": {"Co 2p3/2": {"r²SCAN": 778.42, "RPBE": 778.29, "PBEsol": 778.35}}, "clean_face's_work_function_eV": {"r²SCAN": 5.01, "RPBE": 4.78, "PBEsol": 5.1}, "work_function_with_the_species_in_r²SCAN_eV": 4.85}, "lines": [{"line": "Si 2p3/2", "atom": "Si1", "which_is": "Si in ClH2Si, bonded to 2 H and Cl, and to 3 Co of the surface", "atoms_like_it_with_itself": 1, "bond_lengths_ang": {"H": [1.71, 1.74], "Cl": [2.04], "surface Co": [2.21, 2.22, 2.25]}, "height_over_the_clean_face's_outermost_heavy_atom_ang": 1.8, "binding_energy_eV": {"r²SCAN": 100.33, "RPBE": 100.31, "PBEsol": 100.35}, "shifts": [{"from": "free SiH3Cl's Si bonded to 3 H and Cl", "eV": {"r²SCAN": -2.71, "RPBE": -2.87, "PBEsol": -2.54}, "initial-state_part_in_r²SCAN_eV": 1.01, "final-state_part_in_r²SCAN_eV": -3.72}], "in_r²SCAN": {"bader_charge_without_and_with_the_hole_e": [1.67, 0.62], "species'_gain_of_bader_electrons_with_the_hole": 1.25, "correction_for_the_hole's_images_already_included_eV": 0.0}}, {"line": "Cl 2p3/2", "atom": "Cl2", "which_is": "Cl in ClH2Si, bonded to Si", "atoms_like_it_with_itself": 1, "bond_lengths_ang": {"Si": [2.04]}, "height_over_the_clean_face's_outermost_heavy_atom_ang": 3.8, "binding_energy_eV": {"r²SCAN": 199.43, "RPBE": 199.42, "PBEsol": 199.38}, "shifts": [{"from": "free SiH3Cl's Cl bonded to Si", "eV": {"r²SCAN": -1.82, "RPBE": -2.01, "PBEsol": -1.8}, "initial-state_part_in_r²SCAN_eV": 0.78, "final-state_part_in_r²SCAN_eV": -2.6}], "in_r²SCAN": {"bader_charge_without_and_with_the_hole_e": [-0.74, -0.07], "species'_gain_of_bader_electrons_with_the_hole": 0.74, "correction_for_the_hole's_images_already_included_eV": -0.14}}, {"line": "Co 2p3/2", "atom": "Co3", "which_is": "surface Co bonded to H and 9 Co, and to Si of the species", "atoms_like_it_with_itself": 3, "bond_lengths_ang": {"H": [1.62], "Co": "2.42 to 2.60", "species Si": [2.22]}, "height_over_the_clean_face's_outermost_heavy_atom_ang": 0.1, "doubt": "The atom has a moment, so its measured line is split by the hole's spin, and this is only about the mean of those parts.", "binding_energy_eV": {"r²SCAN": 778.47, "RPBE": 778.32, "PBEsol": 778.35}, "shifts": [{"from": "the substrate's own line", "eV": {"r²SCAN": 0.05, "RPBE": 0.03, "PBEsol": 0.0}, "initial-state_part_in_r²SCAN_eV": -0.12, "final-state_part_in_r²SCAN_eV": 0.17}], "in_r²SCAN": {"bader_charge_without_and_with_the_hole_e": [-0.09, -0.14], "moment_without_and_with_the_hole_muB": [1.46, 0.34], "correction_for_the_hole's_images_already_included_eV": 0.0}}, {"line": "Co 2p3/2", "atom": "Co4", "which_is": "surface Co bonded to H and 9 Co", "atoms_like_it_with_itself": 2, "bond_lengths_ang": {"H": [1.76], "Co": "2.41 to 2.47"}, "height_over_the_clean_face's_outermost_heavy_atom_ang": 0.0, "doubt": "The atom has a moment, so its measured line is split by the hole's spin, and this is only about the mean of those parts.", "binding_energy_eV": {"r²SCAN": 778.39, "RPBE": 778.16, "PBEsol": 778.18}, "shifts": [{"from": "the substrate's own line", "eV": {"r²SCAN": -0.03, "RPBE": -0.14, "PBEsol": -0.17}, "initial-state_part_in_r²SCAN_eV": -0.05, "final-state_part_in_r²SCAN_eV": 0.02}], "in_r²SCAN": {"bader_charge_without_and_with_the_hole_e": [0.07, -0.05], "moment_without_and_with_the_hole_muB": [1.82, 0.47], "correction_for_the_hole's_images_already_included_eV": 0.0}}], "agreement_of_the_functionals": {"shifts_whose_sign_they_agree_on": 2, "shifts_whose_sign_they_disagree_on": 0, "other_shifts_within_0.1_eV_of_zero_in_one_or_more": 2, "their_mean_span": "0.18 eV, or 16% of the shifts' mean size"}, "clean_face's_top_atoms'_binding_energies_in_r²SCAN_eV": ["Co bonded to 9 Co, 0.0 Å deep: 778.28", "Co bonded to 12 Co, 1.9 Å deep: 778.47"], "structure": {"about": "In Å, with z along the outward normal. The atoms with lines are numbered, and the rest of the species and the slab's nearest atoms follow.", "cell_ang": [[9.853, 0.0, 0.0], [-4.927, 8.533, 0.0], [0.0, 0.0, 20.0]], "atoms": ["Si1 0.00 0.00 0.00", "Cl2 -0.03 -0.31 2.01", "Co3 1.32 0.67 -1.66", "Co4 1.26 -3.63 -1.73", "H -1.32 1.11 -0.13", "H 1.35 1.05 -0.09", "Co -1.28 0.67 -1.67", "H 0.03 -2.92 -0.70", "Co 0.02 -1.52 -1.66", "Co 2.47 -2.91 -3.68", "Co 1.25 -5.04 -3.69", "Co 0.02 -2.91 -3.69", "Co 2.49 2.79 -1.77", "Co 3.74 0.64 -1.77", "Co 2.47 1.35 -3.68", "Co 2.48 -5.75 -1.77", "Co 3.71 -3.62 -1.78", "Co 1.23 -0.77 -3.65", "Co 0.02 1.34 -3.64", "Co 2.50 -1.50 -1.75", "Co 0.02 -5.76 -1.77", "Co -1.22 -3.62 -1.73", "Co 0.02 2.81 -1.77", "Co -3.70 0.64 -1.78", "Co -2.46 -1.49 -1.75", "Co 3.71 -5.05 -3.69", "Co 3.70 -0.78 -3.69", "Co 3.71 3.49 -3.69", "Co 1.24 3.49 -3.70", "Co -1.21 -0.77 -3.66"]}, "run_times": ["the ground state of a slab in VASP, in PBEsol and then RPBE and then r²SCAN (69 atoms): 5,752 s on 16 vCPUs (AMD EPYC).", "a core hole of a slab in VASP, in PBEsol and then RPBE and then r²SCAN, 4 runs (69 atoms): 3,847 to 5,785 s each on 16 vCPUs (Intel Xeon)."]}